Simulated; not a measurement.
{"formula": "Sc(HPO4)(H2PO4)·H2O", "space_group": "P2_1/c", "property": "effective masses", "method": {"name": "r²SCAN without spin–orbit coupling or phonons, as the bare bands' conductivity masses, averaged over each edge's carriers at 300 K", "program": "The DFT code and BoltzTraP2 26.3.1"}, "notes": ["A carrier's mass is the harmonic mean over directions.", "The distance to the next band is the least at one k-point, among the states within 0.1 eV of the edge.", "A density-of-states mass gives the effective density of states at 300 K, and can lie under the conductivity mass where a band isn't parabolic.", "Values are capped at 50 mₑ. A heavier mass is only rough, and the interpolation's noise can make it far too light.", "The remaining notes are on the crystal's structure and ground state.", "The gap in r²SCAN is typically 20 to 30% too narrow, by our tests."], "caution": "Some of these results are doubtful; see the notes after them.", "values": {"electron_mass_mₑ": 10, "electron_masses_by_direction_mₑ": {"at 5° from a": 6.0, "along b": 14, "at 5° from the normal to the ab plane": 21}, "electron_density_of_states_mass_mₑ": 7.4, "effective_density_of_conduction_states_at_300_K_per_cm3": 5e+20, "conduction_bottom_at": "Γ", "distance_to_the_next_conduction_band_eV": 0.0, "hole_mass_mₑ": 3.2, "hole_masses_by_direction_mₑ": {"along a": 1.8, "along b": 2.5, "normal to the ab plane": "over 50"}, "hole_density_of_states_mass_mₑ": 4.9, "effective_density_of_valence_states_at_300_K_per_cm3": 2.8e+20, "valence_top_at": "Γ", "distance_to_the_next_valence_band_eV": 0.0}, "structure": {"cell": {"a": 5.343, "b": 8.965, "c": 14.812, "beta": 96.15}, "sites": [["Sc", "4e", 0.238, 0.0251, 0.3456], ["H", "4e", 0.1423, 0.4924, 0.3575], ["H", "4e", 0.2461, 0.1894, 0.9385], ["H", "4e", 0.2401, 0.7085, 0.0441], ["H", "4e", 0.3445, 0.1892, 0.177], ["H", "4e", 0.4205, 0.4992, 0.4016], ["P", "4e", 0.2254, 0.1634, 0.5627], ["P", "4e", 0.2827, 0.7574, 0.6914], ["O", "4e", 0.0432, 0.6169, 0.9269], ["O", "4e", 0.0881, 0.6251, 0.2082], ["O", "4e", 0.2538, 0.0363, 0.9104], ["O", "4e", 0.2372, 0.6122, 0.7396], ["O", "4e", 0.2444, 0.1978, 0.4588], ["O", "4e", 0.2598, 0.7106, 0.5879], ["O", "4e", 0.2923, 0.1833, 0.1096], ["O", "4e", 0.4176, 0.0455, 0.5918], ["O", "4e", 0.4482, 0.186, 0.2812]], "relaxed_in": "r²SCAN", "starting_structure": "a measured one from the Crystallography Open Database"}, "ground_state": {"method": "r²SCAN", "program": "dft", "energy_above_hull_meV_per_atom": 14, "magnetic_order": "none"}, "notes_on_the_results": {"notes": ["Holes, whose edge lies at Γ: 1.84 mₑ along a, 2.55 along b and 730 normal to the ab plane, with a harmonic mean of 3.20. Their density-of-states mass, with all bands and valleys, is 4.94 mₑ. Two bands meet at the edge, to within 5 meV.", "The remaining notes are on the crystal's structure and ground state.", "The crystal's relaxation moved far from the starting structure."], "on_the_method": {"known_error": "We have no test on bands as narrow as its electrons' and holes', whose masses depend strongly on the functional, and whose real carriers often hop as small polarons."}}, "run_times": {"this_property": ["r²SCAN single point with band energies, 6 runs (68 atoms, 16 k-points): from 10 s (bands at 1 k-point) to 2.2 min (bands at 320 k-points) on 16 vCPUs (AMD EPYC), summing to 6.5 min.", "BoltzTraP2, band interpolation and Boltzmann transport (68 atoms, 20 bands, 292 irreducible k-points): 5 s on 4 vCPUs (AMD EPYC).", "Together these used 1.7 vCPU-hours."]}}